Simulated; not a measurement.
{"formula": "Zn3B7O13Cl", "space_group": "F-43c", "property": "spin–orbit splittings at the band edges", "method": {"name": "r²SCAN with spin–orbit coupling", "program": "dft", "known_error": "In our tests on 11 semiconductors with no atom heavier than tellurium, r²SCAN's split-off energies were typically 5% under the measured ones (in Carrier and Wei, arXiv:cond-mat/0403409), while its gaps are usually too narrow, and its spin splittings have had only one test against measurement (Sakano et al., arXiv:1205.3005)."}, "notes": ["The bands, and so the gap, were made self-consistent with spin–orbit coupling, with no atom moved.", "The remaining notes are on the crystal's structure and ground state.", "The gap in r²SCAN is typically 20 to 30% too narrow, by our tests."], "caution": "The crystal's structure or ground state is in some doubt; see the notes after the results.", "structure": {"cell": {"a": 12.034}, "sites": [["Zn", "24c", 0, 0.25, 0.25], ["B", "24d", 0.25, 0, 0], ["B", "32e", 0.0806, 0.0806, 0.0806], ["O", "8a", 0, 0, 0], ["O", "96h", 0.0193, 0.0979, 0.1805], ["Cl", "8b", 0.25, 0.25, 0.25]], "relaxed_in": "r²SCAN", "starting_structure": "a calculated one from the Materials Cloud three-dimensional crystals database, as copied in the data set Massive Atomic Diversity"}, "values": {"r²SCAN_gap_without_the_coupling_eV": 5.66, "r²SCAN_gap_with_the_coupling_eV": 5.66, "valence_top_at": "Γ", "conduction_bottom_at": "Γ", "valence_spin_splitting_meV": 0, "conduction_spin_splitting_meV": 0, "conduction_spin_splitting_coefficient_α_eV_Å": "under 0.05"}, "ground_state": {"method": "r²SCAN", "program": "dft", "energy_above_hull_meV_per_atom": 16, "magnetic_order": "none"}, "notes_on_the_results": {"notes": ["Without the coupling, the valence edge at Γ is a threefold level. With it, the second pair of levels there lies under 1 meV lower than the first, and the third 8.7 meV lower. The closest fit to one threefold level has a split-off energy of 8.7 meV. That doesn't count as a value, since without the coupling another level lies only 97 meV beyond it, and may be among those pairs.", "Without the coupling, the conduction edge isn't a threefold level that lies clear of the other bands, so it gets no split-off energy.", "Spins at the valence edge: the band's two branches lie within 1 meV of each other. At Γ the level is fourfold, or nearly, so no one linear coefficient describes it.", "Spins at the conduction edge: the band's two branches lie within 1 meV of each other. Near Γ they have no splitting that is linear in k, or one with a coefficient under 0.05 eV Å.", "The remaining notes are on the crystal's structure and ground state.", "The crystal lies 16 meV per atom above another structure of this formula, one from the Materials Project in space group R3c."]}, "run_times": {"this_property": ["r²SCAN+SOC single point with band energies (48 atoms, 3×3×3 k-mesh, with a search for the band edges over many further k-points): 71 s on 16 vCPUs (AMD EPYC)."]}}